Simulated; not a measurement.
{"formula": "FeRh2Se4", "space_group": "Cm", "property": "relaxed structure and formation energy", "method": {"name": "r²SCAN", "program": "dft", "known_error": "On magnetic metals in our tests, it missed measured formation enthalpies by 0.08 eV per atom and volumes by 2% on average. Its competing phases and elements may have used any of our builds. Put on one zero, their energies agreed within 0.13 meV per atom in nine of ten, but about one magnetic run in fifty ended in another state."}, "notes": ["A learned potential took the relaxation's first steps, and DFT finished it. No distortion of lower symmetry was looked for, except any that an order of spins or orbitals brings, so the crystal may be unstable against one.", "The hull is built from a list of measured and predicted phases of these elements, in the same method. Most of those were relaxed by a learned potential and then loosely by DFT, which in a few left the potential's cell as it was.", "In our tests the cohesive energies of 22 transition metals missed by 0.4 eV per atom on average, and a compound carries its elements' errors in proportion.", "A label such as Rh1 counts that element's sites, in the structure's order.", "The relaxed crystal is itself among the listed phases, one from the Materials Project.", "Without a U, r²SCAN can turn an insulating sulfide or selenide with moments into a metal, as r²SCAN did GaV₄S₈ in our tests, though most such metals had no gap in HSE06 either.", "r²SCAN can give a metal moments that are too large, or that the real one lacks, and can choose the wrong order."], "caution": "Some of these results are doubtful; see the notes after them.", "values": {"formation_energy_eV_per_atom": -0.438, "energy_above_hull_meV_per_atom": 45, "cohesive_energy_eV_per_atom": 4.1, "band_gap_eV": 0.0, "states_at_fermi_level_per_eV_per_atom": 0.23, "unenhanced_sommerfeld_coefficient_mJ_per_K2_per_mol_of_atoms": 0.54, "density_g_per_cm3": 7.47, "volume_Å3_per_atom": 18.33, "magnetic_order": "antiferromagnetic", "kind_of_order_is_decided_in_this_method": true, "net_moment_μB_per_formula_unit": 0.0, "dimensions_of_bonding": 3, "is_polar": true, "nearest_neighbours_Å": {"Fe–Se": 2.42, "Rh–Se": 2.45}, "neighbours": {"Fe": "6 Se at 2.42 to 2.72 Å and 1 Rh at 2.91 Å [FeSe₆ octahedron, uneven bonds, angles 76 to 101°]", "Rh1": "6 Se at 2.47 to 2.63 Å, 1 Fe at 2.91 Å and 1 Rh at 3.11 Å [RhSe₆ octahedron, angles 87 to 95°]", "Rh2": "6 Se at 2.45 to 2.64 Å and 1 Rh at 3.11 Å [RhSe₆ octahedron, angles 80 to 99°]", "Se1": "1 Fe at 2.45 Å and 3 Rh (2 at 2.45 and 1 at 2.56 Å)", "Se2": "2 Fe at 2.42 Å and 2 Rh at 2.48 and 2.49 Å", "Se3": "3 Rh (2 at 2.47 and 1 at 2.53 Å) and 2 Fe at 2.70 Å", "Se4": "4 Rh (2 at 2.63 and 2 at 2.64 Å) and 1 Fe at 2.72 Å"}, "shortest_distances_of_other_pairs_Å": {"Fe–Fe": 3.65}, "lowest_mixture_of_other_formulas": [{"formula": "Rh2Se3", "space_group": "Pbcn", "share_of_atoms": 0.714, "formation_energy_eV_per_atom": -0.512, "structure_is_from": "the Materials Project"}, {"formula": "FeSe", "space_group": "P4/nmm", "share_of_atoms": 0.286, "formation_energy_eV_per_atom": -0.411, "structure_is_from": "the Materials Project"}], "energy_above_that_mixture_meV_per_atom": 45}, "structure": {"cell": {"a": 12.651, "b": 3.647, "c": 6.238, "beta": 116.89}, "sites": [["Fe", "2a", 0, 0, 0], ["Rh", "2a", 0.253, 0, 0.3219], ["Rh", "2a", 0.528, 0, 0.6151], ["Se", "2a", 0.1533, 0, 0.8626], ["Se", "2a", 0.3759, 0, 0.764], ["Se", "2a", 0.6255, 0, 0.3388], ["Se", "2a", 0.8975, 0, 0.3013]], "relaxed_in": "r²SCAN", "before_relaxation": {"source": "a calculated one from the Alexandria database", "space_group": "Cm", "cell": {"a": 12.658, "b": 3.633, "c": 6.239, "beta": 116.56}, "sites": [["Fe", "2a", 0, 0, 0], ["Rh", "2a", 0.2505, 0, 0.3175], ["Rh", "2a", 0.5215, 0, 0.6155], ["Se", "2a", 0.1502, 0, 0.863], ["Se", "2a", 0.3685, 0, 0.7666], ["Se", "2a", 0.6141, 0, 0.3252], ["Se", "2a", 0.8947, 0, 0.298]]}}, "notes_on_the_results": {"notes": ["The states at the Fermi level are averaged over about 0.1 eV. Its bands overlap so little that this average may be what gives it most of them, so they and the Sommerfeld coefficient are only rough.", "Through its 6 Se, Fe shares a face with 1 Rh, edges with 2 Fe and 4 Rh, and corners with 6 Rh. Through its 6 Se, Rh1 shares faces with 1 Fe and 1 Rh, edges with 2 Rh, and corners with 6 Fe and 6 Rh (Rh–Se–Rh 124 to 131°). Through its 6 Se, Rh2 shares a face with 1 Rh, edges with 4 Fe and 2 Rh, and corners with 6 Rh (Rh–Se–Rh 124 to 131°).", "The formation energy is relative to ferromagnetic bcc Fe, fcc Rh and trigonal Se.", "Another structure of this formula, one from the Materials Project in space group C2/m, lies 3 meV per atom below the crystal, which counts as a tie, and its volume is about 4% larger.", "In its magnetic order, a distortion shifts atoms by up to 0.02 Å, which is averaged out in the structure that is given. Before that averaging, Fe has 6 Se at 2.42 to 2.72 Å.", "It has no gap, as the valence and conduction bands overlap, by at least 0.12 eV."]}, "run_times": {"relaxation_and_ground_state": ["The learned potential PET-OMat, first guess at the structure, which DFT may not use (7 atoms): 7 s on 4 vCPUs (Intel Xeon).", "r²SCAN single point, 2 runs (7 atoms): 27 s (80 k-points, spin-polarised) and 33 s (384 k-points, light settings) on 4 vCPUs (Intel Xeon).", "r²SCAN single point, 16 runs (spin-polarised): from 10 s (7 atoms, 576 k-points, light settings) to 4.0 min (28 atoms, 144 k-points, light settings) on 16 vCPUs, summing to 17 min.", "r²SCAN relaxation, 2 runs (spin-polarised): 35 s (7 atoms, 324 k-points, 7 steps) and 56 s (14 atoms, 180 k-points, 6 steps) on 16 vCPUs.", "r²SCAN single point with band energies, 3 runs (14 atoms, 384 k-points, spin-polarised): from 1.9 min (bands at 15 k-points) to 7.7 min (bands at 474 k-points) on 16 vCPUs (Intel Xeon), summing to 12 min.", "Together these used 8.3 vCPU-hours."]}}